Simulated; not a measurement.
{"formula": "CdS", "space_group": "P6_3mc", "property": "the electronic and static permittivities, Born charges and optical vibrations at Γ", "method": {"name": "the dielectric response, starting from the crystal as relaxed in PBE+D3", "program": "our DFT code", "run_in": "PBE+D3", "as_run": ["Our DFT code calculated the response to a field and the vibrations at Γ by perturbation theory in PBE+D3, for the relaxed crystal. The k-mesh may be coarse for the vibrations. It wasn't refined further, since a small error in their forces would change the static permittivity by under 4%."], "by_quantity": ["birefringence: PBE+D3, of the electrons alone, at long wavelengths; in size", "refractive index: PBE+D3, of the electrons alone, at long wavelengths"], "in_general": "Perturbation theory gives the electronic permittivity and, except in most magnets, the Born charges. Where it can't take the ground state's functional, another stands in. Harmonic vibrations give the ions' part. Against measurements, r²SCAN's electronic permittivity was typically 5% off (HSE06's 2%), at worst 31% high or 66% low, and the top frequency 3%. Across 120 crystals, r²SCAN's static permittivity was typically 4% off below 20, and 21% above. Our DFT code gives the electrons' response and force constants. A repeat uses VASP. Our own scripts take slopes where runs give only forces or Berry phases, impose symmetry and sum rules, find the modes, and apply Gonze and Lee's formulas.", "caveats": ["In our tests r²SCAN's ε∞ was 7% above measurement in GaAs, but 29% in Cu₂O, whose band edge has d states."]}, "caution": "Some of these results are doubtful; see the notes after them.", "values": {"electronic_permittivity": 6.02, "static_permittivity": 9.4, "refractive_index": 2.454, "birefringence": 0.017, "lowest_optical_vibration_at_Γ_in_cm⁻¹": 39, "highest_vibration_at_Γ_without_the_longitudinal_shift_in_cm⁻¹": 294, "highest_vibration_at_Γ_with_the_longitudinal_shift_in_cm⁻¹": 294}, "structure": {"cell": {"a": 4.144, "c": 6.744}, "sites": [["Cd", "2b", "1/3", "2/3", 0], ["S", "2b", "1/3", "2/3", 0.3766]], "relaxed_in": "PBE+D3", "starting_structure": "a measured one from the Crystallography Open Database"}, "notes_on_the_results": {"notes": ["Our DFT code calculated the response to a field and the vibrations at Γ by perturbation theory in PBE+D3, for the relaxed crystal. The k-mesh may be coarse for the vibrations. It wasn't refined further, since a small error in their forces would change the static permittivity by under 4%.", "Electronic permittivity ε∞, with the ions held: 6.00 in the plane of a and b and 6.08 along c, with a mean of 6.02. Well below the gap and above the vibrations, the mean gives a refractive index of 2.454, and the birefringence is 0.017, with the higher index for a field along c. In PBE+D3, whose gaps are usually too narrow, the least direct gap is only 1.20 eV, so the index and the figures that follow from it may be too large. In our tests r²SCAN's ε∞ was 7% above measurement in GaAs, but 29% in Cu₂O, whose band edge has d states.", "Born charges in e, as means over directions: Cd +2.16, S −2.16. For a shift and a field along c they are +2.22 and −2.22.", "Static permittivity, with the ions free and the cell held: 9.24 in the plane of a and b and 9.85 along c, with a mean of 9.44. Of the 3.42 that the ions add to the mean, 2.16 comes from the vibration at 235 cm⁻¹ (kinetic energy 78% S and 22% Cd) and 1.26 from that at 227 cm⁻¹ (78% S and 22% Cd). The polar vibrations' mean frequency, weighted by what each adds and taken over inverse squares, is 232 cm⁻¹.", "Optical vibrations at Γ, without the longitudinal shift, in cm⁻¹: 39 (×2), 133, 227*, 235* (×2), 248 (×2), 294. Those marked * are infrared-active. The lowest one's kinetic energy is 83% Cd and 17% S, and the highest one's 97% S. With the field that a long polar wave brings, the polar vibrations reach 291 cm⁻¹ at most, so the highest frequency is still the 294 of one that isn't polar."], "on_the_method": {"caveats": ["In PBE+D3, whose gaps are usually too narrow, the least direct gap is only 1.20 eV, so the index and the figures that follow from it may be too large."]}}, "run_times": {"this_calculation": ["Our DFT code, PBE+D3 DFPT Γ-point phonons, permittivity and Born charges with their ground state (4 atoms, 320 k-points, 1,568-point k-mesh for the field's response in a reduced basis): 2.7 min on 4 vCPUs (Intel Xeon)."]}}